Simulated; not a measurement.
{"formula": "Ba3MgRhO6", "space_group": "R-3c", "property": "dielectric response", "method": {"name": "PBEsol+U (U = 3.5 eV on Rh) perturbation theory, at 0 K, in its magnetic order and averaged over that order's domains", "program": "dft", "known_error": "In our tests of PBEsol on magnetic insulators, nearly all with a U, the electronic permittivity was typically 17% above the measured one (17 crystals, whose mean errors ran from 5 to 40%), and the static one typically 15% off, mostly too high, and at worst by about 43% (19, many measured at room temperature), but no tested crystal had a moment on a 4d or 5d metal."}, "notes": ["The indices and the reflectance, at normal incidence, hold well below the gap and above the vibrations, and the polarisability is by Clausius and Mossotti's relation. A single permittivity is a mean over directions, and the single index and the reflectance follow from the mean electronic permittivity. The principal indices are listed lowest first, and the birefringence is their spread.", "Tensors have x along a and y in the plane of a and b, and a Born tensor is that of the atom at its site's listed position, with a row for each direction of the field.", "The listed frequencies are harmonic, at Γ and transverse, with each degenerate set given once. Stability away from Γ wasn't calculated.", "The remaining notes are on the crystal's structure and ground state.", "r²SCAN can choose the wrong magnetic order, or give one to a crystal that really has none."], "caution": "Some of these results are doubtful; see the notes after them.", "structure": {"cell": {"a": 10.175, "c": 11.232}, "sites": [["Ba", "18e", 0.3642, 0, 0.25], ["Mg", "6a", 0, 0, 0.25], ["Rh", "6b", 0, 0, 0], ["O", "36f", 0.0184, 0.1623, 0.3853]], "relaxed_in": "r²SCAN", "starting_structure": "a guess, made by putting other elements into another crystal's structure, and relaxing or resizing it with learned potentials"}, "values": {"static_permittivity": 16.2, "electronic_permittivity": 6.0, "ionic_permittivity": 10.2, "refractive_index": 2.45, "principal_refractive_indices": [2.347, 2.347, 2.639], "birefringence": 0.292, "reflectance_below_the_gap": 0.176, "electronic_polarisability_Å3_per_formula_unit": 24.4, "static_permittivity_tensor": [[15.8, 0, 0], [0, 15.8, 0], [0, 0, 17.1]], "electronic_permittivity_tensor": [[5.51, 0, 0], [0, 5.51, 0], [0, 0, 6.97]], "born_charges_e": [{"site": "Ba", "mean": 2.95, "tensor": [[3.08, 0, 0], [0, 3.26, 0.49], [0, 0.46, 2.51]]}, {"site": "Mg", "mean": 1.85, "tensor": [[1.19, 0, 0], [0, 1.19, 0], [0, 0, 3.16]]}, {"site": "Rh", "mean": 3.15, "tensor": [[2.91, 0.01, 0], [-0.01, 2.91, 0], [0, 0, 3.63]]}, {"site": "O", "mean": -2.31, "tensor": [[-1.96, 0.48, -0.33], [0.4, -2.58, 0.73], [-0.4, 0.81, -2.38]]}], "infrared_active_frequencies_cm-1": [91, 92, 121, 124, 159, 169, 243, 250, 305, 325, 335, 356, 375, 396, 472, 487, 521], "permittivity_that_each_adds": [0.01, 0.04, 1.28, 0.11, 2.56, 2.33, 0.02, 0.0, 0.03, 1.39, 0.31, 0.0, 0.47, 0.16, 0.17, 0.52, 0.84], "other_optical_frequencies_cm-1": [87, 91, 91, 113, 129, 132, 139, 195, 198, 198, 205, 214, 265, 272, 297, 332, 359, 360, 410, 454, 491, 518, 524, 567, 589], "highest_polar_longitudinal_frequency_cm-1": 601}, "ground_state": {"method": "r²SCAN", "program": "dft", "energy_above_hull_meV_per_atom": 0, "magnetic_order": "ferromagnetic", "kind_of_order_is_decided_in_this_method": false}, "notes_on_the_results": {"notes": ["Those differ slightly, which adds to the error of any difference between the runs, and can by itself fail a check.", "In r²SCAN the gap is under 0.3 eV, so the crystal was relaxed again in PBEsol+U, with a U of 3.5 eV on Rh. These results are for that crystal, and the structure that is given is the one from which it began. The new cell is 2.3% smaller, and its gap on the k-mesh is 0.46 eV.", "The k-mesh may be coarse for the vibrations. It wasn't refined further, since a small error in their forces would change the static permittivity by under 4%.", "The least direct gap is only 0.60 eV in PBEsol+U, whose gaps are usually too narrow, so the electronic permittivity and the figures that grow with it may be too large. In our tests r²SCAN's ε∞ was 7% above measurement in GaAs, but 29% in Cu₂O, whose band edge has d states.", "Of the 10.2 that the ions add to the mean permittivity, 2.56 comes from the vibration at 159 cm⁻¹ (kinetic energy 51% Rh, 28% O and 21% Ba), 2.33 from that at 169 cm⁻¹ (39% Ba, 34% Rh and 26% O) and 1.39 from that at 325 cm⁻¹ (79% Mg and 19% O). The lowest vibration that adds 0.1 or more is at 121 cm⁻¹ (39% Ba, 32% Rh, 18% O and 10% Mg), and adds 1.28. The polar vibrations' mean frequency, weighted by what each adds and taken over inverse squares, is 183 cm⁻¹.", "The lowest optical vibration's kinetic energy is 99% Ba, and the highest one's 100% O.", "With so narrow a gap the electronic permittivity can be far off.", "The structure's symmetry forbids piezoelectricity.", "The remaining notes are on the crystal's structure and ground state.", "The magnetic order is undecided, since the lowest states are too close to rank with confidence.", "A distortion to a lower symmetry strains the crystal by up to 1.1% and shifts atoms by up to 0.04 Å, which is averaged out in the structure that is given.", "Without a U, the gap in r²SCAN of a compound with moments on an open d shell can be several times too narrow.", "The ground state leaves out spin–orbit coupling, which is strong on Rh, and can change or remove the moments, and with them the order and any gap."]}, "run_times": {"this_property": ["PBEsol+U single point, 6 runs (22 atoms, spin-polarised): from 13 s (16 k-points, light settings) to 21 s (32 k-points) on 4 vCPUs (AMD EPYC), summing to 94 s.", "PBEsol+U single point (22 atoms, 128 k-points, spin-polarised): 19 s on 16 vCPUs (AMD EPYC).", "PBEsol+U search for the lowest filling of the orbitals, 2 runs (22 atoms, spin-polarised, light settings): 19 s (12 k-points) and 79 s (8 k-points) on 4 vCPUs (AMD EPYC).", "PBEsol+U relaxation, 2 runs (22 atoms, spin-polarised): 26 s (54 k-points, 8 steps) and 27 s (128 k-points, 2 steps) on 16 vCPUs (AMD EPYC).", "PBEsol+U single point (22 atoms, 16 k-points, spin-polarised, light settings): 31 s on 4 vCPUs (AMD EPYC).", "PBEsol+U single point with band energies, 2 runs (22 atoms, 128 k-points, spin-polarised): 21 s (bands at 21 k-points) and 37 s (bands at 130 k-points) on 16 vCPUs (AMD EPYC).", "PBEsol+U DFPT Γ-point phonons, permittivity and Born charges with their ground state (22 atoms, 128 k-points, further k-points of its own for the field's response, spin-polarised): 7.6 min on 16 vCPUs (AMD EPYC).", "Together these used 2.8 vCPU-hours."]}}